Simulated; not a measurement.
{"formula": "TiP2S6", "space_group": "R3", "property": "refractive index and optical absorption", "method": {"name": "r²SCAN+rVV10 by independent particles, moved to HSE06's gap, without excitons, local fields, phonons or spin–orbit coupling", "program": "dft", "known_error": "In our tests on 54 crystals with direct gaps over 1.2 eV, it missed the refractive index measured below the gap by 3% on average, while Abbe numbers were about a quarter too high, and absorption near the edge was often only half the measured."}, "notes": ["Local fields would lower the index and the absorption most for light polarised perpendicular to its layers. In our tests on four layered semiconductors, that index less the one within the layers was 0.2 to 0.6 too high, so a large birefringence may be half the real one, and a small one many times too small or of the wrong sign.", "The onsets share the error of HSE06's gap. In our tests on 150 semiconductors to which it gave 1 to 4 eV, HSE06 missed the measured gap by 0.3 eV on average, and was up to about 1 eV too narrow in ionic ones.", "Coordinates of k are in the reciprocal axes of the conventional cell.", "The remaining notes are on the crystal's structure and ground state.", "The gap in r²SCAN+rVV10 is typically 20 to 30% too narrow, by our tests."], "values": {"refractive_index_at_long_wavelengths": 2.74, "electronic_permittivity": 7.53, "refractive_index_at_589_nm": 3.39, "refractive_index_at_589_nm_by_polarisation": {"across c": 3.55, "along c": 3.05}, "birefringence_at_long_wavelengths": 0.309, "birefringence_at_589_nm": 0.5, "abbe_number": null, "onset_of_direct_absorption_at_1_per_μm_eV": 2.21, "onset_above_band_gap_eV": 0.07, "onset_of_direct_absorption_at_10_per_μm_eV": 2.23, "direct_absorption_at_589_nm_per_μm": 0, "efficiency_of_an_ideal_solar_cell_0.5_μm_thick_by_direct_absorption_percent": 17.7}, "structure": {"cell": {"a": 6.004, "c": 19.084}, "sites": [["Ti", "3a", 0, 0, 0], ["P", "3a", 0, 0, 0.2764], ["P", "3a", 0, 0, 0.3897], ["S", "9b", 0.0105, 0.3701, 0.7501], ["S", "9b", 0.0117, 0.6396, 0.5829]], "relaxed_in": "r²SCAN+rVV10", "starting_structure": "a calculated one from the Alexandria database"}, "ground_state": {"method": "r²SCAN+rVV10", "program": "dft", "energy_above_hull_meV_per_atom": 0, "magnetic_order": "none"}, "notes_on_the_results": {"notes": ["Every transition is moved up by 0.69 eV, which makes the least direct gap 2.21 eV, as in HSE06. The band gap in HSE06 is 2.14 eV, and without phonons nothing is absorbed between the two.", "The transition across r²SCAN+rVV10's least direct gap, at a point near k = (0.57, −0.3, 0.39), is weak: its Kane energy 2|p|²/m is 0.41 eV, as a mean over polarisations (0.49 across c and 0.27 along c). No transition at that point up to 3.0 eV higher has a mean Kane energy of 1 eV. But absorption is strong just above that gap, so the transition across the least direct gap doesn't describe the edge.", "Up to 9 eV, the mean ε₂, smoothed by 0.1 eV, has peaks of 9.0 at 3.1 eV, 5.8 at 4.8 eV, 8.9 at 5.9 eV and 8.1 at 6.5 eV.", "The mean index rises by 0.2843 from 656 to 486 nm, for an Abbe number of 8.5, which doesn't count, since the crystal absorbs at or near those wavelengths.", "Sunlight (AM1.5G) offers 11.7 mA/cm² above the band gap of 2.14 eV, of which a film 500 nm thick on a mirror, with no reflection at its front, absorbs 10.4 by direct transitions. With only the radiative loss of a perfect absorber with that gap, a film's efficiency would be 17.7%."]}, "run_times": {"this_property": ["HSE06 single point with band energies (9 atoms, 81 k-points, bands at 7 k-points): 29 s on 16 vCPUs (AMD EPYC).", "r²SCAN+rVV10 single point with independent-particle optics (9 atoms, 98 k-points, 72 bands, k·p interpolation between the k-points): 27 s on 4 vCPUs (AMD EPYC).", "r²SCAN+rVV10 single point with independent-particle optics (9 atoms, 98 k-points, 1 k-point for the optics, 21 empty bands): 34 s on 4 vCPUs (AMD EPYC).", "Together these used 12 vCPU-minutes."]}}